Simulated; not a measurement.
{"formula": "Cs2N2Br", "space_group": "C2/m", "property": "electric field gradients and quadrupole couplings", "method": {"name": "r²SCAN+rVV10", "program": "dft", "known_error": "In our tests on 74 crystals, none a known magnet or with a U, 83 quadrupole couplings lay typically 10% from the measured ones, but small ones can be far off, and in four salts with nearly degenerate d orbitals Fe's Mössbauer splittings were mostly 1.6 to 3 times too large."}, "notes": ["The gradients are for atoms at rest. Vzz is the tensor's principal value of largest size. A coupling is the size of eQVzz/h, for the isotope's tabulated quadrupole moment Q (Stone, IAEA, INDC(NDS)-0833, 2021).", "The gradients are those of the magnetic state, whose order, uneven filling of the orbitals or slight distortion can give a site a gradient or an asymmetry that the structure's symmetry forbids. Where it makes a site's atoms differ, the largest is given. An NQR line leaves out the hyperfine field of that order, which would split it.", "The remaining notes are on the crystal's structure and ground state.", "r²SCAN+rVV10 can choose the wrong magnetic order, or give one to a crystal that really has none."], "caution": "Some of these results are doubtful; see the notes after them.", "values": {"sites": {"Cs": {"Vzz_1e21_V_per_m2": 4.13, "asymmetry": 0.91, "isotope": "133Cs", "quadrupole_coupling_size_MHz": 0.343, "highest_NQR_line_MHz": 0.067}, "N": {"Vzz_1e21_V_per_m2": 8.0, "asymmetry": 0.43, "isotope": "14N", "quadrupole_coupling_size_MHz": 3.95, "highest_NQR_line_MHz": 3.4}, "Br": {"Vzz_1e21_V_per_m2": 0.69, "asymmetry": 0.89, "Vzz_axis": "at 45° to its shortest bond (to Cs)", "isotope": "79Br", "quadrupole_coupling_size_MHz": 5.12, "highest_NQR_line_MHz": 2.87}}}, "structure": {"cell": {"a": 8.342, "b": 5.018, "c": 8.912, "beta": 114.9}, "sites": [["Cs", "4i", 0.2217, 0, 0.7314], ["N", "4i", 0.4553, 0, 0.5355], ["Br", "2a", 0, 0, 0]], "relaxed_in": "r²SCAN+rVV10", "starting_structure": "a calculated one from the Alexandria database"}, "ground_state": {"method": "r²SCAN+rVV10", "program": "dft", "energy_above_hull_meV_per_atom": 35, "magnetic_order": "antiferromagnetic"}, "notes_on_the_results": {"notes": ["By Löwdin's projections, Br's p orbital along the axis of Vzz holds 1.80 electrons, and the two across it 1.81 each on average. These counts move charge from anions to cations, so they compare only between sites with like neighbours, and to about 0.03 electron. In our tests an imbalance of under 0.2 electron followed the gradient poorly.", "Where the asymmetry is near 1, Vzz's sign and axis say little.", "The remaining notes are on the crystal's structure and ground state.", "In its magnetic order, a distortion strains the crystal by up to 0.4%, which is averaged out in the structure that is given.", "In r²SCAN+rVV10, a gap as narrow as this crystal's is often half the real one, or less."]}, "run_times": {"this_property": ["r²SCAN+rVV10 single point with electric field gradients (10 atoms, 300 k-points, spin-polarised): 42 s on 16 vCPUs (Intel Xeon).", "r²SCAN+rVV10 single point (10 atoms, 300 k-points, spin-polarised): 42 s on 16 vCPUs (Intel Xeon).", "Together these used 22 vCPU-minutes."]}}